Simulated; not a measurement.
{"formula": "NiAl", "space_group": "Pm-3m", "property": "dilute substitutional solute", "of": {"solute": "Nb"}, "method": {"name": "r²SCAN supercell, relaxed in a fixed cell and corrected for its strain", "program": "dft", "known_error": "In pure non-magnetic metals, plain r²SCAN missed 22 measured heats of solution by 0.13 eV on average and up to 0.5, 32 changes of volume by 0.6 Å³ and up to 3.8, with transition metals' the worst, and 18 bindings with a vacancy by 0.07 eV and up to 0.2, and all three heats at saturation were 0.3 to 0.7 eV too high; no compound was checked."}, "notes": ["One atom of Nb took the place of one of Al or Ni in a supercell of 64 atoms that repeats every 9.9 Å, and the atoms were relaxed in the fixed cell. Each of two unlike sites was calculated.", "No site between the atoms was calculated. Each relaxation kept its starting symmetry, so a lower form with less would have been missed. Zero-point motion and the entropy of vibrations are left out."], "caution": "Some of these results are doubtful; see the notes after them.", "structure": {"cell": {"a": 2.863}, "sites": [["Ni", "1a", 0, 0, 0], ["Al", "1b", 0.5, 0.5, 0.5]], "relaxed_in": "r²SCAN", "starting_structure": "a measured one from the Crystallography Open Database"}, "values": {"replaces": "Al", "heat_of_solution_from_its_element_eV": 0.34, "chemical_potential_of_the_replaced_atom_for_that_heat_from_its_element_eV": -1.14, "heat_of_solution_at_saturation_eV": 0.66, "change_of_volume_Å3_per_solute_atom": 7.3, "strongest_binding_with_a_neighbouring_vacancy_that_is_not_rare_at_that_chemical_potential_eV": -0.07, "that_vacancy_is_of": "Ni"}, "ground_state": {"method": "r²SCAN", "program": "dft", "energy_above_hull_meV_per_atom": 0, "magnetic_order": "none"}, "notes_on_the_results": {"notes": ["Its heat of solution on Al is 0.34 eV, counted from bcc Nb (space group Im-3m). That is for the growth of the host that favours the solute most, with a chemical potential, counted from the element at 0 K, of −1.14 eV for Al, in equilibrium with solid Ni₅Al₃ from the Materials Project. It would be 1.87 eV on Ni, in the growth that favours each. So those differences aren't site preferences. In a growth in which the host is poorest in Al, the Nb prefers the site of Al to that of Ni by 2.15 eV. In a growth in which the host is poorest in Ni, the Nb prefers the site of Al to that of Ni by 0.91 eV. At saturation the heat on Al is 0.66 eV, with chemical potentials, counted from the elements at 0 K, of −0.12 eV for Nb and −0.94 eV for Al, in equilibrium with solid Ni₂NbAl from Alexandria. That heat depends on how stable solid Ni₂NbAl really is, for which only a predicted structure was used. The higher that is, the less dissolves.", "Relaxing moves the nearest atoms: 8 Ni by 0.03 Å outwards on average; 6 Al by 0.03 Å outwards on average. By the cell's stress and the host's bulk modulus, each atom of Nb would swell the crystal by 7.3 Å³, or 63% of a mean atom's volume. For the fixed cell's strain, 0.03 eV has been taken off its energy there. For so large a misfit, larger cells changed the heats by up to 0.2 eV in our tests. The Nb has next to no moment.", "Its binding energy with a vacancy of Ni at 2.48 Å is −0.07 eV, so they repel. There the Nb, which is on Al, moves 0.07 Å towards the empty site. With other neighbours it is 0.13 eV for Al at 2.86 Å. Each is counted from the solute and the vacancy in cells of their own, with every cell corrected for its strain. A lone vacancy takes 0.83 eV on Ni and 1.60 eV on Al, in the growth for which the heat of solution is given. A kind that takes over 0.3 eV more than the cheapest is rare, and its binding doesn't count.", "The remaining notes are on the crystal's structure and ground state.", "Learned potentials relaxed some other structures of this formula and put them higher, and DFT didn't calculate them, so one may still be lower."]}, "run_times": {"this_property": ["Choice of a supercell: 3 s on 16 vCPUs (Intel Xeon).", "r²SCAN single point, 3 runs (2 atoms, 6,912 k-points): 9 to 10 s each on 4 vCPUs (Intel Xeon), summing to 28 s.", "r²SCAN single point, 15 runs: from 22 s (64 atoms, 3×3×3 k-mesh, spin-polarised) to 1.9 min (64 atoms, 6×6×6 k-mesh, spin-polarised) on 16 vCPUs, summing to 15 min.", "r²SCAN relaxation in a fixed cell, 13 runs (3×3×3 k-mesh): from 13 s to 66 s (both of those: 63 atoms, 4 steps) on 16 vCPUs, summing to 7.1 min.", "Together these used 5.9 vCPU-hours.", "Its runs, timed or not, include those on the perfect crystal, but not any shared ones behind its elements' energies and its competing phases."]}}